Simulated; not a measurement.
{"formula": "PdCu3Zn", "space_group": "C2/m", "property": "optical response and colour of a metal", "method": {"name": "r²SCAN", "program": "dft", "known_error": "In our tests on 21 metals, its reflectance near 633 nm missed the measured one by 4 percentage points in the median, but by 19 to 28 in copper, TiN and AuAl₂, and in an earlier test by 38 in VN."}, "notes": ["The spectrum is that of independent particles, without local fields or spin–orbit coupling. The free electrons' damping isn't calculated, but taken as 0.1 eV. The transitions between bands are smeared by 0.1 eV, and their lifetimes, which would smooth peaks and dips, are left out.", "A reflectance is a flat surface's at normal incidence, and the colour is that of its mirror reflection in daylight. They and ε are means over polarisations. The film is free-standing and has that mean ε, and the sunlight is AM1.5G. The sphere is far smaller than the wavelength, and a value for a range is a mean over photon energy.", "r²SCAN puts the filled d bands of Cu too high, so any transitions from them begin too low, in a true metal by some tenths of an eV.", "The lowest plasmon is taken as the first energy at which ε₁ rises through zero with an ε₂ under 2, or under 5 if that zero is sharp. The strongest peak of energy loss can lie far higher. Over 8 eV ε₁ often grazes zero, so the plasmon can be many eV wide, and another zero could have counted. Its energy hasn't been tested against measurement."], "caution": "The crystal's structure or ground state is in some doubt; see the notes after the results.", "structure": {"cell": {"a": 7.157, "b": 4.113, "c": 8.865, "beta": 105.25}, "sites": [["Pd", "4i", 0.2495, 0, 0.2485], ["Cu", "4i", 0.0466, 0, 0.6392], ["Cu", "4i", 0.1466, 0, 0.9405], ["Cu", "4i", 0.3509, 0, 0.5522], ["Zn", "4i", 0.4498, 0, 0.8497]], "relaxed_in": "r²SCAN", "starting_structure": "a calculated one from the Alexandria database"}, "values": {"unscreened_plasma_energy_of_free_electrons_eV": 7.57, "least_unscreened_plasma_energy_over_polarisations_eV": 6.88, "polarisation_of_plasmon_and_onset": "in the direction in which the crystal conducts best", "lowest_plasmon_eV": 11.95, "interband_onset_eV": null, "reflectance_percent": {"450 nm": 59, "550 nm": 69, "633 nm": 75, "650 nm": 76}, "permittivity_at_633_nm": {"ε1": -14, "ε2": 10}, "interband_ε2": {"0.5 eV": 43, "0.75 eV": 9.7, "1 eV": 16, "1.25 eV": 20, "1.5 eV": 13, "2 eV": 9.5, "3 eV": 6.6, "5 eV": 6.2}, "plasmonic_quality_−ε1/ε2_at_633_nm": 1.3, "colour_CIELAB": {"L*": 86, "a*": 1, "b*": 9, "C*": 9}, "sunlight_absorbed_by_an_opaque_piece_percent": 23, "daylight_through_a_10_nm_film_percent": 37, "width_of_hyperbolic_range_eV": 0.0, "absorption_of_a_small_sphere_in_water_um2_per_um3": {"400 to 700 nm": 26, "700 to 1350 nm": 2.8}, "mean_interband_ε2_from_800_to_2500_nm": 17}, "ground_state": {"method": "r²SCAN", "program": "dft", "energy_above_hull_meV_per_atom": 95, "magnetic_order": "none"}, "notes_on_the_results": {"notes": ["The free electrons' plasma energy is 7.57 eV (7.9 along b, 7.9 along a and 6.9 perpendicular to the ab plane). The plasmon is given for light polarised in the direction in which the crystal conducts best. That polarisation's ε₁ first rises through zero at 7.01 eV, but with an ε₂ of 3.2 that is too damped to count as a plasmon. With such a loss a zero counts only if its width is under a fifth of its energy, and this one's width is 4.46 eV. The lowest zero that is sharp, or has little loss, is the plasmon at 11.95 eV.", "Up to 8 eV, the mean ε₂ of the transitions between bands has local peaks of 21 at 1.2 eV and 6.3 at 5.0 eV. For light polarised in the direction in which the crystal conducts best, the ε₂ of the transitions between bands is already over 1 at 0.3 eV, the lowest energy that is looked at, so no onset is given. A clear window, in which it stays under 1 just above the plasmon, is looked for only where the plasmon lies under 5 eV.", "The absorption of a small sphere of it in water has no strong, clear peak between 0.5 and 5 eV, but rises to 67 μm² per μm³ by 5 eV. The sphere's plasmon needs ε₁ near −3.5 and a small ε₂.", "From 4.22 eV to 5.11 eV, ε₁ is negative for one polarisation and positive for another, and that is the widest of several such stretches. But to count as hyperbolic it has to be larger in size than ε₂ in both, and no such range is 0.05 eV wide. Within that stretch it comes nearest at 5.01 eV, where ε is −0.66 + 5.9i along b and 0.79 + 7.0i perpendicular to the ab plane.", "The remaining notes are on the crystal's structure and ground state.", "The crystal's structure is within 0.1 Å of space group R-3m.", "Started from a learned potential's guess instead, DFT relaxes the crystal into another form, with space group C2/m and 12.57 Å³ per atom, which is 18 meV per atom lower, and which the energy above the hull doesn't count."]}, "run_times": {"this_property": ["r²SCAN single point with independent-particle optics (10 atoms, 540 k-points, 141 bands, k·p interpolation between the k-points): 2.3 min on 16 vCPUs (Intel Xeon)."]}}